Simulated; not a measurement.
{"formula": "LiPbNpBr6", "space_group": "P-31c", "property": "effective masses", "method": {"name": "r²SCAN+rVV10 without spin–orbit coupling or phonons, as the bare bands' conductivity masses, averaged over each edge's carriers at 300 K", "program": "The DFT code and BoltzTraP2 26.3.1"}, "notes": ["A carrier's mass is the harmonic mean over directions.", "The distance to the next band is the least at one k-point, among the states within 0.1 eV of the edge.", "The masses are averaged over magnetic domains.", "A density-of-states mass is that of one band with both spins which would hold as many carriers.", "The moments are held in their order, which a real crystal may have lost at 300 K. Another order, even of nearly the same energy, can halve or double a heavy mass.", "In reality an actinide's 5f bands are much changed by spin–orbit coupling and by correlation, which are left out, so the figures for any edge that is made of them are only a rough guide.", "Coordinates of k are in the reciprocal axes of the conventional cell.", "The remaining notes are on the crystal's structure and ground state.", "A partly filled 5f shell has several states in r²SCAN, and a calculation can end in one that is up to 0.1 eV per atom above the lowest, with another gap and another ranking of the magnetic orders.", "The ground state's moments on neptunium are the spins alone, without the orbital moments that spin–orbit coupling brings. The real moments on neptunium, and their order, may be quite different, or they may vanish.", "r²SCAN puts the filled 5f levels of neptunium too high and the empty ones too low, so the real gap may be much wider than r²SCAN's, as it was by 1.5 to 2 eV in our tests of three dioxides.", "With spin–orbit coupling a gap in r²SCAN+rVV10 is usually too narrow, so it needn't be nearer the real one than the gap without.", "r²SCAN+rVV10 can choose the wrong magnetic order, or give one to a crystal that really has none."], "caution": "Some of these results are doubtful; see the notes after them.", "structure": {"cell": {"a": 7.151, "c": 13.025}, "sites": [["Li", "2c", "1/3", "2/3", 0.25], ["Pb", "2b", 0, 0, 0], ["Np", "2d", "2/3", "1/3", 0.25], ["Br", "12i", 0.0172, 0.3612, 0.1277]], "relaxed_in": "r²SCAN+rVV10", "starting_structure": "a calculated one from the Alexandria database"}, "values": {"electron_mass_mₑ": 42, "electron_masses_by_direction_mₑ": {"in the ab plane": 41, "along c": 44}, "electron_density_of_states_mass_mₑ": 12, "effective_density_of_conduction_states_at_300_K_per_cm3": 1.1e+21, "conduction_bottom_at": "M", "distance_to_the_next_conduction_band_of_its_spin_eV": 0.0, "distance_to_the_conduction_bottom_of_the_other_spin_eV": 0.61, "hole_mass_mₑ": 26, "hole_masses_by_direction_mₑ": {"in the ab plane": 27, "along c": 26}, "hole_density_of_states_mass_mₑ": 9.4, "effective_density_of_valence_states_at_300_K_per_cm3": 7.2e+20, "valence_top_at": "near k = (0.17, 0.12, 0)", "distance_to_the_next_valence_band_of_its_spin_eV": 0.0, "distance_to_the_valence_top_of_the_other_spin_eV": 1.49}, "ground_state": {"method": "r²SCAN+rVV10", "program": "dft", "energy_above_hull_meV_per_atom": 56, "magnetic_order": "ferromagnetic", "kind_of_order_is_decided_in_this_method": false}, "notes_on_the_results": {"notes": ["The gap of these bands, 1.84 eV, is well under HSE06's, 3.35, so their edges may be other states than the real ones, or have other shapes.", "The remaining notes are on the crystal's structure and ground state.", "The magnetic order is undecided, since the lowest states are too close to rank with confidence.", "The gap depends on the order: in r²SCAN+rVV10 and on the same k-points, another state, with opposed spins and no net moment, has a gap that is 0.05 eV wider.", "A distortion to a lower symmetry strains the crystal by up to 0.8% and shifts atoms by up to 0.03 Å, which is averaged out in the structure that is given."], "on_the_method": {"known_error": "We have no test on magnets or on bands as narrow as its electrons' and holes', whose masses depend strongly on the functional, and whose real carriers often hop as small polarons."}}, "run_times": {"this_property": ["r²SCAN+rVV10 single point with band energies, 5 runs (18 atoms, 96 k-points, spin-polarised): from 17 min (bands at 56 k-points) to 32 min (bands at 320 k-points) on 16 vCPUs (Intel Xeon), summing to 2.2 h.", "BoltzTraP2, band interpolation and Boltzmann transport (18 atoms, 15 bands, 209 irreducible k-points): 4 s on 4 vCPUs (AMD EPYC).", "Together these used 35 vCPU-hours."]}}